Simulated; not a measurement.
{"formula": "LaVO4", "space_group": "I4_1/amd", "property": "point defect", "of": {"defect": "Cr on V's site"}, "method": {"name": "r²SCAN supercell at one k-point, searched from several starting structures in PBEsol, relaxed in VASP, given its energies by single points in our DFT code, corrected for its size, and set against HSE06's band edges", "program": "VASP 6.6.1 for the supercells' structures, with our DFT code for their energies, our DFT code for the band edges and the permittivity, and pydefect 0.10.1 for the correction", "known_error": "Twenty-nine levels of Ti to Cu, nearly all in tetrahedral semiconductors, were 0.2 eV from measured ones on average, but both in gaps of over 3.5 eV were 0.8 too high; formation energies were 0.5 eV off for Schottky and Frenkel pairs, nearly all in halides, and a like calculation of neutral oxygen vacancies was 0.8 eV off. All those tests but the oxygen vacancies' had VASP's energies for the supercells, and not our DFT code's. The cells weren't relaxed again in our DFT code, which would usually change the energies only slightly. A capture's relaxation and emission peak are more sensitive to that."}, "notes": ["Charges from +1 to −1 were calculated, in a supercell of 48 atoms whose images lie 9.9 Å apart. There, at one mean-value k-point, away from Γ, VASP relaxed eleven defect structures with PBEsol, and then, with r²SCAN, the best at each charge that the defect held. A relaxation stops, often at its first step in the second functional, once it is predicted to gain under 4 meV more in the first or 8 meV in the second, and that gain is counted. One that runs out of steps may have up to 50 meV left. The size correction (after Kumagai and Oba) uses a static permittivity of 10.5 to 14.9 by axis.", "Where Cr has a partly filled d or f shell, its levels are less sure, since r²SCAN misplaces such a shell.", "Only the nearest neighbours are listed, so longer bonds may be left out. In such a compound of V, HSE06's gap may be too wide as well as too narrow, and the levels' depths err with it. The edges' error also passes into the formation energies of charged states, and of those with a shallow or localised carrier.", "The remaining notes are on the crystal's structure and ground state.", "In our tests on thirteen oxides of pentavalent V, the gap in r²SCAN was from 13% narrower than the measured one to 30% wider, and more often wider."], "caution": "Some of these results are doubtful; see the notes after them.", "structure": {"origin_choice": 2, "cell": {"a": 7.468, "c": 6.543}, "sites": [["La", "4a", 0, 0.75, 0.125], ["V", "4b", 0, 0.25, 0.375], ["O", "16h", 0, 0.0731, 0.2088]], "relaxed_in": "r²SCAN", "starting_structure": "a calculated one from the Materials Project"}, "values": {"host_band_gap_eV": 4.58, "stable_charges": [1, 0, -1], "transition_levels": [{"charges": "+1/0", "above_valence_band_eV": 2.91, "below_conduction_band_eV": 1.67}, {"charges": "0/-1", "above_valence_band_eV": 3.42, "below_conduction_band_eV": 1.17}], "formation_energy_with_fermi_level_at_valence_band_top_eV": {"+1": -2.89, "0": 0.03, "-1": 3.44}, "formation_energy_with_fermi_level_in_mid_gap_eV": -0.6, "growth_for_these_energies": {"favours_the_defect": "most", "chemical_potentials_from_elements_at_0_K_eV": {"Cr": -4.44, "V": -7.14}, "in_equilibrium_with": ["O₂ gas at 1000 K and 1 bar", "solid LaCrO₃ from the Materials Project"]}, "unpaired_electrons": {"+1": 0, "0": 1, "-1": 2}, "capture_of_a_carrier": {"charge_before": 0, "captures": "hole", "zero_phonon_line_eV": 2.91, "relaxation_energy_eV": 1.05, "mean_phonon_energy_meV": 85, "huang_rhys_factor": 12.3, "classical_barrier_to_nonradiative_capture_eV": 0.82, "emission_peak_if_radiative_eV": 1.86, "emission_width_at_300_K_eV": 0.73}}, "ground_state": {"method": "r²SCAN", "program": "our DFT code", "energy_above_hull_meV_per_atom": 0, "magnetic_order": "none"}, "notes_on_the_results": {"notes": ["Aligned by the mean electrostatic potential, HSE06's valence-band top lies 0.67 eV below r²SCAN's, and its conduction-band bottom 0.49 eV above r²SCAN's, whose gap is 3.42 eV with the supercell's settings. Unless it is said below, a deep level stays put while those edges move, so its depth changes by that edge's shift.", "The formation energies and levels are from single points in our DFT code with r²SCAN, at the same k-point, on the structures that VASP relaxed: the perfect cell's and the defect's at charges of +1, 0 and −1. The elements' energies are our DFT code's too, as the chemical potentials are. The structures, the spins, the orbitals that decide which states count and the relaxation that follows a capture are VASP's. So are r²SCAN's own gap and band edges above, and the energy by which the perfect crystal traps a carrier, which therefore compares only roughly with the energies here.", "At a charge of +1, it has 4 O at 1.64 Å, where V had 4 O at 1.71 Å. At a charge of 0, with one unpaired electron and 93% of the atoms' spin on one Cr, it has 4 O at 1.70 Å, where V had 4 O at 1.71 Å. At a charge of −1, with two unpaired electrons and 91% of the atoms' spin on one Cr, it has 4 O at 1.77 Å, where V had 4 O at 1.71 Å.", "At a charge of 0 the defect can capture a hole from the valence-band top, which frees 2.91 eV. The atoms then move, by 1.6 amu^½ Å in mass-weighted distance, and give 1.05 eV to phonons, so the emission peaks at 1.86 eV. Of that relaxation, 0.46 eV is the correction for the cell's size, mostly for the ions' polarisation beyond it. The motion and its forces are only those within the cell. By the forces that set off that motion, the phonons' mean energy is 85 meV, and so the Huang–Rhys factor is 12. That makes the band 0.71 eV wide at half its height in the cold, and 0.73 eV at 300 K. The two states' parabolas cross 0.82 eV up, which is the classical barrier to capture without light. Any error in HSE06's gap passes into these energies. Stiff modes rule the phonons' mean energy, so the Huang–Rhys factor is a lower bound. This isn't the light of a transition within Cr's own d or f shells, which wasn't calculated. The hole is taken from its band's edge, though by this method it first traps itself in this crystal, by 0.40 eV, which would lower the zero-phonon line by as much. In our tests in GaN, this method's emission peaks were 0.15 to 0.9 eV too low.", "O₂ is taken as no richer than at 1000 K and 1 bar, and all else is at 0 K. With the Fermi level less than 2.89 eV above the valence-band top, or less than 1.14 eV below the conduction-band bottom, its energy is below zero, so it would form until it had pushed the Fermi level back."]}, "run_times": {"this_property": ["Our DFT code, r²SCAN single point, 5 runs: from 4 s (12 atoms, 45 k-points) to 70 s (48 atoms, 1 k-point) on 4 vCPUs, summing to 2.7 min.", "Our DFT code, HSE06 single point with band energies (12 atoms, 3×3×3 k-mesh, bands at 1 k-point): 13 s on 16 vCPUs (AMD EPYC).", "Our DFT code, r²SCAN single point with band energies (12 atoms, 5×5×5 k-mesh, bands at 4 k-points): 5 s on 4 vCPUs (AMD EPYC).", "Our DFT code, r²SCAN DFPT Γ-point phonons, permittivity and Born charges with their ground state (12 atoms, 45 k-points, 45-point k-mesh for the density and further k-points of its own for the field's response): 10 s on 16 vCPUs (AMD EPYC).", "pydefect, finite-size charge corrections, 12 runs: 2 to 3 s each on 4 vCPUs (AMD EPYC), summing to 26 s.", "Its runs, timed or not, include those on the perfect crystal, and any on an element, but not those behind its hull of competing phases."]}}